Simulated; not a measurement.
{"title": "First ligand exchange, on amorphous SiO₂ with 4.1 OH per nm²: SiPh(OMe)₃ binds at O–H and loses OMe as MeOH", "sort": "first ligand exchange", "process": "Steps of this sort occur in an inhibitor's adsorption for area-selective deposition. These molecules and this surface are one of many combinations that were calculated for comparison, and need not be a working process.", "equation": "O–H* + SiPh(OMe)₃ → O–SiPh(OMe)₂* + MeOH", "notation": "A star marks what is bound to the surface. Ph is phenyl and OMe is methoxo.", "surface": "amorphous SiO₂ with 4.1 OH per nm²", "molecules": ["SiPh(OMe)₃, trimethoxy(phenyl)silane", "MeOH, methanol"], "series": [{"series": "on several surfaces: SiPh(OMe)₃ binds at X–H and loses OMe as MeOH", "what_changes": "the surface", "here": "amorphous SiO₂ with 4.1 OH per nm²"}, {"series": "on amorphous SiO₂ with 4.1 OH per nm²: a precursor of Si binds at O–H and loses OMe as MeOH", "what_changes": "the rest of the precursor", "here": "SiPh(OMe)₃"}, {"series": "on amorphous SiO₂ with 4.1 OH per nm²: SiPh(OMe)₃ binds at O–H and loses L as HL", "what_changes": "which ligand L reacts", "here": "OMe"}, {"series": "on amorphous SiO₂ with 4.1 OH per nm²: SiPh(OMe)₃ loses one OMe after another, the first as it arrives from the gas", "what_changes": "the number of ligands already lost", "here": 0}], "method": {"slab": "The slab was cut from a glass that the learned potential PET-MAD-S 1.6 quenched from the melt, and that r²SCAN+rVV10 relaxed to zero stress. Its lower part is held, and the cut bonds there are capped with H or OH. That potential chose which silanols to condense, and annealed the top, and r²SCAN+rVV10 then chose among several forms. This is one patch of 1.5 nm² of one glass, whose sites differ from each other and from other patches'. It has strained small rings, and hollows about 5 Å deep. For this record DFT relaxed all but the 34 held atoms of the slab's 101 (Si₂₉H₁₂O₆₀), in a periodic cell of 12.05 by 12.04 Å at 91° (1.45 nm²) that is 30 Å high.", "dft": "Plane-wave PAW DFT in our DFT code, with a cutoff of 540 eV (around which the plane waves fade out), the Γ point alone, Gaussian smearing of 0.01 eV and a dipole correction. Each gas is one molecule in a box, at the same cutoff. Structures were converged on r²SCAN+rVV10's own forces, to 0.03 eV/Å unless a doubt says otherwise, by our optimiser, in which a learned potential only chooses the next point. Each energy is then a single point with a search for lower electronic states, magnetic ones included. The values in HSE06-D3(BJ), rev-vdW-DF2, RPBE and ωB97M-V are such single points on r²SCAN+rVV10's structures, and not those methods' own minima or saddles. RPBE has no dispersion term, so can put a state that dispersion binds, as it does a large adsorbed molecule, far too high.", "search": "Paths were searched with the potential PET-MAD (PET-MAD-S 1.6, learned from r²SCAN without spin), with D3(BJ) added. From 14 choices of reacting atoms it relaxed 288 poses with the bonds half made, tried to climb from 33 of them to saddles, and drove the bonds from 20 other starts, and found 51 paths, repeats included. The choices were of these sorts: at an OH bonded to one Si, with that group's own hydrogen; at an OH bonded to one Si, whose proton is passed on by an OH bonded to one Si. A second learned potential made 192 further searches for saddles and relaxed 200 poses of the adsorbed gas. 9 of the lowest paths were then tried in DFT. The record gives one that runs downhill from the gas if there is one, and otherwise the lowest, preferring those without side reactions. Each saddle has a negative curvature in DFT, and was followed down on both sides. A lower path, or another reaction altogether, may exist. Any barrier between the gas and the path's start wasn't searched for in DFT.", "zero_point_terms": "They are harmonic, from the vibrations of 12 atoms at and around the reacting bonds, with all the others held. Each is for r²SCAN+rVV10's own states, and needn't suit a method whose value is between others. None is given for a value whose free molecule isn't wholly among those atoms.", "warnings": "The optimiser's points go through the program's interface for dynamics, which can warn of a trajectory's energy whenever the search jumps to an unrelated structure. A real change of electronic state at a given structure shows against its single point, and is then listed as a doubt."}, "known_errors": ["This sort of step missed our check against measurements. Against 4 measured apparent activation energies, of silanes with silica's OH and of water with Al–CH₃, with zero-point terms added, r²SCAN+rVV10 was off by 0.27 eV on average (31% of their mean size), and too low in 2. On the same structures the error was 0.26 eV (30%) in HSE06-D3(BJ), 0.28 eV (33%) in rev-vdW-DF2, 0.48 eV (56%) in RPBE. Of 5 differences over 0.3 eV between those cases, r²SCAN+rVV10 had the right sign in 3, and was off by 0.45 eV (55%) on average. One reference was measured in supercritical CO₂, and one is our slope through two measured rates. No barrier of a metal precursor, or on a nitride, was checked. As a rough test of energies, one molecule's ligand exchanges in r²SCAN+rVV10 released this share of a whole cycle's measured heat, which includes the film's condensation: 72% for Al₂O₃.", "In 97 random steps of this kind, searched with one potential, a second search with twice the tries found a path more than 0.1 eV lower, or one with no barrier, in 16, where barriers averaged 0.9 eV. Three slower ones hadn't ended, and neither search can find a mechanism that wasn't among its routes.", "On our structures, mostly of non-metals, VASP's single points repeated 133 of r²SCAN+rVV10's barriers to 0.008 eV on average (1% of their mean size), and 159 reaction energies to 0.012 eV (1%). A finer k-mesh moved such values by under 0.01 eV on average (under 1%), and by 0.17 eV at most.", "Energies are electronic ones, extrapolated to no smearing, with no zero-point, thermal or entropy terms and no spin–orbit coupling. They hold for this slab and coverage, and the slab's size wasn't varied for this case."], "reacting_bonds": {"site_and_mechanism": "at an OH bonded to one Si, with that group's own hydrogen", "bonds_to_form": ["H101–O120", "Si102–O100"], "bonds_to_break": ["O100–H101", "Si102–O120"]}, "outcome": "One saddle was found on the path.", "values": [{"quantity": "barrier", "definition": "The energy of the saddle less that of the adsorbed complex. The path itself starts 0.36 eV above the latter, and no barrier between those two was calculated.", "eV": {"r²SCAN+rVV10": 1.3, "HSE06-D3(BJ)": 1.47, "rev-vdW-DF2": 1.34, "RPBE": 1.69, "ωB97M-V": 1.36}, "agreement": "The slab's 4 methods with dispersion span 0.17 eV, or 13% of r²SCAN+rVV10's value.", "zero_point_term_to_add_eV": {"r²SCAN+rVV10": -0.08}}, {"quantity": "saddle's energy from the gas", "definition": "The energy of the saddle less that of the reactants apart. It's negative where the saddle lies below the gas's level.", "eV": {"r²SCAN+rVV10": -0.16, "HSE06-D3(BJ)": -0.17, "rev-vdW-DF2": -0.04, "RPBE": 1.93, "ωB97M-V": -0.17}, "agreement": "The slab's 4 methods with dispersion agree on the sign, and span 0.13 eV, or 81% of r²SCAN+rVV10's value. RPBE, without dispersion, has the opposite sign to r²SCAN+rVV10."}, {"quantity": "reverse barrier", "definition": "The energy of the saddle less that of the path's end.", "eV": {"r²SCAN+rVV10": 1.18, "HSE06-D3(BJ)": 1.32, "rev-vdW-DF2": 1.15, "RPBE": 1.64, "ωB97M-V": 1.24}, "agreement": "The slab's 4 methods with dispersion span 0.17 eV, or 14% of r²SCAN+rVV10's value.", "zero_point_term_to_add_eV": {"r²SCAN+rVV10": -0.09}}, {"quantity": "largest rise", "definition": "Each method's own largest rise from one state to a later one, between the reactants and the products, among the states that it calculated. In r²SCAN+rVV10 it's from the adsorbed complex to the saddle.", "eV": {"r²SCAN+rVV10": 1.3, "HSE06-D3(BJ)": 1.47, "rev-vdW-DF2": 1.34, "RPBE": 1.93, "ωB97M-V": 1.36}, "agreement": "The slab's 4 methods with dispersion span 0.17 eV, or 13% of r²SCAN+rVV10's value.", "zero_point_term_to_add_eV": {"r²SCAN+rVV10": -0.08}}, {"quantity": "adsorption energy", "definition": "The energy of the adsorbed complex less that of the reactants apart. It's negative where the gas binds, before it reacts. Only places near the reacting sites were searched.", "eV": {"r²SCAN+rVV10": -1.46, "HSE06-D3(BJ)": -1.64, "rev-vdW-DF2": -1.38, "RPBE": 0.25, "ωB97M-V": -1.53}, "agreement": "The slab's 4 methods with dispersion agree on the sign, and span 0.26 eV, or 18% of r²SCAN+rVV10's value. RPBE, without dispersion, has the opposite sign to r²SCAN+rVV10."}, {"quantity": "reaction energy", "definition": "The energy of the products apart less that of the reactants apart. It's negative where the step releases energy. The surface after was relaxed from this path's end, and may not be in its lowest form.", "eV": {"r²SCAN+rVV10": -0.93, "HSE06-D3(BJ)": -1.12, "rev-vdW-DF2": -0.84, "RPBE": 0.16, "ωB97M-V": -1.02}, "agreement": "The slab's 4 methods with dispersion agree on the sign, and span 0.28 eV, or 30% of r²SCAN+rVV10's value. RPBE, without dispersion, has the opposite sign to r²SCAN+rVV10."}, {"quantity": "reaction energy to the lowest product found", "definition": "The same equation's energy, to the lowest product of a separate search over sites and conformers, which a learned potential proposed and DFT relaxed. No path to that product was calculated. This case's series take this value. Its route or site, before it relaxed: at an OH bonded to one Si, with that group's own hydrogen. In it O100 is bonded to Si79 and Si102; Si102 is bonded to O115, O125, O100 and C108.", "eV": {"r²SCAN+rVV10": -1.02, "HSE06-D3(BJ)": -1.21, "rev-vdW-DF2": -0.95, "RPBE": 0.01, "ωB97M-V": -1.09}, "agreement": "The slab's 4 methods with dispersion agree on the sign, and span 0.26 eV, or 25% of r²SCAN+rVV10's value."}, {"quantity": "reaction energy before anything leaves", "definition": "The energy of the path's end less that of the reactants apart.", "eV": {"r²SCAN+rVV10": -1.34, "HSE06-D3(BJ)": -1.48, "rev-vdW-DF2": -1.2, "RPBE": 0.3, "ωB97M-V": -1.42}, "agreement": "The slab's 4 methods with dispersion agree on the sign, and span 0.28 eV, or 21% of r²SCAN+rVV10's value. RPBE, without dispersion, has the opposite sign to r²SCAN+rVV10."}, {"quantity": "desorption energy of what leaves", "definition": "The energy of the products apart less that of the path's end. It includes the surface's relaxation afterwards, and no barrier to it was searched for.", "eV": {"r²SCAN+rVV10": 0.41, "HSE06-D3(BJ)": 0.37, "rev-vdW-DF2": 0.35, "RPBE": -0.13, "ωB97M-V": 0.4}, "agreement": "The slab's 4 methods with dispersion agree on the sign, and span 0.06 eV, or 15% of r²SCAN+rVV10's value. RPBE, without dispersion, has the opposite sign to r²SCAN+rVV10.", "zero_point_term_to_add_eV": {"r²SCAN+rVV10": -0.05}}], "rate_constants": {"about": "log₁₀ of rates in s⁻¹ over one saddle at one site, by harmonic transition-state theory. Each takes its method's energies, and r²SCAN+rVV10's quantum vibrations of the atoms that the zero-point terms cover, with those under 50 cm⁻¹ raised to that. The spread is that of the methods with dispersion. It isn't the whole error, since tunnelling, other paths, anharmonic motion and the other atoms' entropy are left out. None is given where a barrier is too low for the theory, or from a molecule that the method binds by under 3kT. They haven't been checked against measurements, and aren't rates of growth or etching.", "tables": [{"of": "From the adsorbed complex over the saddle. The molecule can desorb instead, so this doesn't rank gases by how readily they react.", "rates": [{"celsius": 100, "log10_per_second": {"r²SCAN+rVV10": -4.1, "HSE06-D3(BJ)": -6.4, "rev-vdW-DF2": -4.6, "RPBE": null, "ωB97M-V": -4.9}, "spread_in_decades": 2.3}, {"celsius": 200, "log10_per_second": {"r²SCAN+rVV10": -0.6, "HSE06-D3(BJ)": -2.4, "rev-vdW-DF2": -1.0, "RPBE": null, "ωB97M-V": -1.2}, "spread_in_decades": 1.8}, {"celsius": 300, "log10_per_second": {"r²SCAN+rVV10": 1.7, "HSE06-D3(BJ)": 0.2, "rev-vdW-DF2": 1.3, "RPBE": null, "ωB97M-V": 1.2}, "spread_in_decades": 1.5}, {"celsius": 400, "log10_per_second": {"r²SCAN+rVV10": 3.3, "HSE06-D3(BJ)": 2.0, "rev-vdW-DF2": 3.0, "RPBE": null, "ωB97M-V": 2.8}, "spread_in_decades": 1.3}]}, {"of": "Backwards from the path's end over the saddle. The molecule can desorb instead, so this doesn't rank gases by how readily they react.", "rates": [{"celsius": 100, "log10_per_second": {"r²SCAN+rVV10": -3.0, "HSE06-D3(BJ)": -4.9, "rev-vdW-DF2": -2.7, "RPBE": null, "ωB97M-V": -3.9}, "spread_in_decades": 2.2}, {"celsius": 200, "log10_per_second": {"r²SCAN+rVV10": 0.1, "HSE06-D3(BJ)": -1.5, "rev-vdW-DF2": 0.3, "RPBE": null, "ωB97M-V": -0.7}, "spread_in_decades": 1.8}, {"celsius": 300, "log10_per_second": {"r²SCAN+rVV10": 2.1, "HSE06-D3(BJ)": 0.8, "rev-vdW-DF2": 2.3, "RPBE": null, "ωB97M-V": 1.5}, "spread_in_decades": 1.5}, {"celsius": 400, "log10_per_second": {"r²SCAN+rVV10": 3.5, "HSE06-D3(BJ)": 2.4, "rev-vdW-DF2": 3.6, "RPBE": null, "ωB97M-V": 2.9}, "spread_in_decades": 1.2}]}]}, "states": {"about": "All of these are r²SCAN+rVV10's, unless a key names another method. An atom's number is its place in the cell, and a bonded neighbour is any atom within about 1.3 times the sum of the covalent radii, which at a saddle can be a mere contact. Energies count from the surface before the step, with any arriving gas far away. An imaginary wavenumber is from DFT's curvature along a direction that the optimiser's model gave, so its size is a lower limit. Stiff vibrations are the harmonic ones above 1300 cm⁻¹, of the atoms around the reacting bonds alone. A slab's gap and edges are those of the whole thin slab at its k-points, surface states and underside included, so they aren't the material's own. Where a molecule has no bound empty level, its LUMO is a state of its box. The dipole is the whole cell's, and is positive where its positive end is on top.", "in_order": [{"state": "the surface before the step", "is": "a minimum", "lengths_Å": {"O100–H101": 0.96}, "stiff_vibrations_per_cm": [3866], "bonded_neighbours_Å": {"O100": "H101 0.96, Si79 1.63", "H101": "O100 0.96"}, "bader_charges_e": {"O100": -1.44, "H101": 0.62}, "gap_eV": {"r²SCAN+rVV10": 6.22, "HSE06-D3(BJ)": 7.34}, "band_edges_from_the_vacuum_eV": {"r²SCAN+rVV10": {"highest_filled": -8.15, "lowest_empty": -1.93}, "HSE06-D3(BJ)": {"highest_filled": -9.09, "lowest_empty": -1.75}}, "dipole_e_Å": -0.49}, {"state": "the arriving gas", "is": "a molecule of SiC₉H₁₄O₃", "lengths_Å": {"Si102–O120": 1.63}, "stiff_vibrations_per_cm": [1481, 1496, 1499, 3002, 3070, 3103], "bonded_neighbours_Å": {"Si102": "O120 1.63, O125 1.63, O115 1.64, C108 1.85", "O120": "C119 1.42, Si102 1.63"}, "bader_charges_e": {"Si102": 3.23, "O120": -1.42}, "homo_lumo_gap_eV": {"r²SCAN+rVV10": 5.14, "HSE06-D3(BJ)": 5.9}}, {"state": "the adsorbed complex", "is": "a minimum off the path, the lowest that was found with the gas whole, which may lie at another site", "energy_eV": -1.46, "lengths_Å": {"Si102–O120": 1.64, "O120–H101": 1.68, "O125–H93": 1.7}, "stiff_vibrations_per_cm": [1477, 1499, 1507, 3027, 3117, 3123, 3301], "bonded_neighbours_Å": {"H93": "O92 0.98", "H101": "O100 0.99", "Si102": "O115 1.62, O120 1.64, O125 1.65, C108 1.83", "O120": "C119 1.44, Si102 1.64", "O125": "C124 1.43, Si102 1.65"}, "bader_charges_e": {"H93": 0.66, "H101": 0.67, "Si102": 3.23, "O120": -1.41, "O125": -1.41, "sum over the atoms from the gas": 0.09}, "gap_eV": {"r²SCAN+rVV10": 4.92, "HSE06-D3(BJ)": 5.59}, "dipole_e_Å": -0.17}, {"state": "the path's start", "is": "a minimum", "energy_eV": -1.1, "lengths_Å": {"H101–O120": 2.38, "Si102–O100": 3.24, "O100–H101": 0.97, "Si102–O120": 1.66}}, {"state": "the saddle", "is": "a saddle", "energy_eV": -0.16, "lengths_Å": {"H101–O120": 1.15, "Si102–O100": 2.08, "O100–H101": 1.27, "Si102–O120": 1.77}, "angles_deg": {"O100–H101–O120": 131, "Si102–O120–H101": 88, "H101–O100–Si102": 72, "O120–Si102–O100": 69}, "imaginary_wavenumber_per_cm": 791, "stiff_vibrations_per_cm": [1476, 1488, 1500, 1909, 3060, 3150, 3172], "bonded_neighbours_Å": {"O100": "Si79 1.60, Si102 2.08", "H101": "O120 1.15", "Si102": "O115 1.63, O125 1.68, O120 1.77, O100 2.08, C108 1.87", "O120": "H101 1.15, C119 1.45, Si102 1.77"}, "bader_charges_e": {"O100": -1.57, "H101": 0.66, "Si102": 3.21, "O120": -1.34}, "gap_eV": {"r²SCAN+rVV10": 5.0, "HSE06-D3(BJ)": 5.7}, "dipole_e_Å": -0.12}, {"state": "the path's end", "is": "a minimum", "energy_eV": -1.34, "lengths_Å": {"H101–O120": 0.97, "Si102–O100": 1.64, "O100–H101": 2.74, "Si102–O120": 3.26}, "stiff_vibrations_per_cm": [1434, 1470, 1491, 1506, 2981, 3035, 3091, 3666], "bonded_neighbours_Å": {"O100": "Si79 1.61, Si102 1.64", "H101": "O120 0.97", "Si102": "O115 1.61, O100 1.64, O125 1.65, C108 1.85", "O120": "H101 0.97, C119 1.42"}, "bader_charges_e": {"O100": -1.68, "H101": 0.6, "Si102": 3.25, "O120": -1.16}, "gap_eV": {"r²SCAN+rVV10": 4.47, "HSE06-D3(BJ)": 5.57}, "dipole_e_Å": -0.4}, {"state": "the surface after the step", "is": "a minimum", "lengths_Å": {"Si102–O100": 1.63}, "bonded_neighbours_Å": {"O100": "Si79 1.61, Si102 1.63", "Si102": "O115 1.62, O100 1.63, O125 1.65, C108 1.84"}, "bader_charges_e": {"O100": -1.68, "Si102": 3.24}, "gap_eV": {"r²SCAN+rVV10": 5.0, "HSE06-D3(BJ)": 5.7}, "band_edges_from_the_vacuum_eV": {"r²SCAN+rVV10": {"highest_filled": -6.59, "lowest_empty": -1.59}, "HSE06-D3(BJ)": {"highest_filled": -6.99, "lowest_empty": -1.29}}, "dipole_e_Å": -0.18}, {"state": "the leaving gas", "is": "a molecule of CH₄O", "lengths_Å": {"H101–O120": 0.96}, "stiff_vibrations_per_cm": [1376, 1475, 1495, 1508, 2989, 3037, 3113, 3832], "bonded_neighbours_Å": {"H101": "O120 0.96", "O120": "H101 0.96, C119 1.42"}, "bader_charges_e": {"H101": 0.56, "O120": -1.11}, "homo_lumo_gap_eV": {"r²SCAN+rVV10": 6.43, "HSE06-D3(BJ)": 7.07}}]}, "structures": {"about": "Positions in Å of the reacting groups and the atoms that hold them, with the vacuum along +z. The slab is periodic in its plane, so two bonded atoms may be printed a cell apart. The minima and saddles are r²SCAN+rVV10's.", "the path's start": "Si79 11.21 6.60 14.85; O100 11.42 5.36 15.86; H101 10.72 4.71 15.92; Si102 12.87 3.38 17.97; C103 14.63 2.63 15.87; C104 15.68 2.84 14.98; C105 16.26 4.10 14.87; C106 15.79 5.16 15.65; C107 14.74 4.94 16.53; C108 14.14 3.68 16.66; H109 14.20 1.64 15.96; H110 16.04 2.02 14.37; H111 17.06 4.27 14.16; H112 16.24 6.14 15.56; H113 14.38 5.77 17.14; C114 11.95 5.84 18.89; O115 12.70 4.64 18.98; H116 12.39 6.53 18.16; H117 10.92 5.64 18.58; H118 11.94 6.30 19.87; C119 10.29 2.67 18.19; O120 11.42 2.92 17.32; H121 9.91 1.67 17.98; H122 9.51 3.41 17.98; H123 10.58 2.73 19.24; C124 14.51 2.06 19.64; O125 13.31 2.10 18.88; H126 15.37 2.37 19.03; H127 14.44 2.72 20.51; H128 14.66 1.04 19.98", "the saddle": "Si79 11.26 6.56 14.92; O100 11.41 5.35 15.96; H101 10.55 4.44 16.17; Si102 12.33 3.80 17.01; C103 14.47 2.87 15.35; C104 15.71 3.00 14.72; C105 16.37 4.22 14.72; C106 15.79 5.32 15.35; C107 14.55 5.19 15.95; C108 13.86 3.97 15.97; H109 13.98 1.91 15.35; H110 16.15 2.14 14.22; H111 17.32 4.33 14.21; H112 16.31 6.28 15.36; H113 14.11 6.06 16.43; C114 12.06 5.99 18.69; O115 12.37 4.63 18.41; H116 12.61 6.68 18.05; H117 10.99 6.18 18.56; H118 12.33 6.18 19.73; C119 9.79 2.93 17.69; O120 10.66 3.38 16.62; H121 9.50 1.91 17.48; H122 8.92 3.58 17.70; H123 10.32 2.99 18.64; C124 13.62 1.77 18.32; O125 12.52 2.22 17.55; H126 14.54 2.27 18.03; H127 13.43 1.96 19.38; H128 13.73 0.69 18.17", "the path's end": "Si79 11.28 6.49 14.89; O100 11.48 5.21 15.83; H101 9.23 4.65 17.30; Si102 12.57 4.59 16.88; C103 14.71 3.43 15.39; C104 15.94 3.47 14.73; C105 16.73 4.61 14.79; C106 16.31 5.71 15.55; C107 15.09 5.66 16.21; C108 14.26 4.53 16.12; H109 14.09 2.54 15.31; H110 16.26 2.61 14.14; H111 17.66 4.65 14.24; H112 16.94 6.58 15.61; H113 14.77 6.51 16.80; C114 11.90 6.54 18.72; O115 12.71 5.48 18.23; H116 12.17 7.47 18.22; H117 10.84 6.33 18.58; H118 12.10 6.64 19.79; C119 9.14 3.21 18.61; O120 9.58 4.48 18.19; H121 9.46 2.41 17.92; H122 8.05 3.16 18.71; H123 9.58 3.02 19.59; C124 12.63 2.36 18.31; O125 12.08 3.04 17.17; H126 13.72 2.42 18.30; H127 12.25 2.81 19.23; H128 12.33 1.32 18.25"}, "run_times": ["search for the step's paths with the learned potential PET-MAD and D3(BJ) (128 atoms): 5,790 s on 16 vCPUs (Intel Xeon).", "first guesses at the step's saddles with the learned potential PET-MAD and D3(BJ) (128 atoms): 475 s on 16 vCPUs (AMD EPYC).", "searches for saddles and their ends with a learned potential, and not DFT, 3 runs (128 atoms): 55 to 277 s each on one shared H100.", "turning groups about their bonds, with no energies: 4 s on 4 vCPUs (AMD EPYC).", "relaxations with a learned potential, and not DFT, 2 runs (122 to 128 atoms): 66 to 88 s each on one shared H100.", "checks of the proposed structures with the learned potential PET-MAD and D3(BJ), 2 runs (128 atoms): 116 to 350 s each on 8 vCPUs (AMD EPYC, Intel Xeon).", "r²SCAN+rVV10 relaxation in our DFT code, with the learned potential PET-MAD choosing the steps, 11 runs (101 to 128 atoms): 33 to 167 s each on 16 vCPUs (AMD EPYC, Intel Xeon).", "r²SCAN+rVV10 single point in our DFT code, with a search for lower electronic states, 14 runs (101 to 128 atoms): 41 to 204 s each on 16 vCPUs (AMD EPYC, Intel Xeon).", "r²SCAN+rVV10 relaxation of a molecule in our DFT code, with the learned potential PET-MAD choosing the steps (27 atoms): 42 s on 16 vCPUs (AMD EPYC).", "r²SCAN+rVV10 single point of a molecule in our DFT code, with a search for lower electronic states (27 atoms): 62 s on 16 vCPUs (AMD EPYC).", "r²SCAN+rVV10 search for saddles and their ends in our DFT code, with the learned potential PET-MAD choosing the steps (128 atoms): 2,387 s on 16 vCPUs (AMD EPYC).", "search for the lowest product with the learned potential PET-MAD and D3(BJ) (128 atoms): 536 s on 16 vCPUs (Intel Xeon).", "r²SCAN+rVV10 relaxation of a molecule in our DFT code, with the learned potential PET-MAD choosing the steps, 2 runs (6 atoms): 27 to 37 s each on 8 vCPUs (AMD EPYC, Intel Xeon).", "r²SCAN+rVV10 single point of a molecule in our DFT code, with a search for lower electronic states, 2 runs (6 atoms): 22 to 29 s each on 8 vCPUs (AMD EPYC).", "rev-vdW-DF2 single point in our DFT code, with a search for lower electronic states, 2 runs (101 to 122 atoms): 36 to 102 s each on 16 vCPUs (AMD EPYC, Intel Xeon).", "RPBE single point in our DFT code, with a search for lower electronic states, 2 runs (101 to 122 atoms): 19 to 41 s each on 16 vCPUs (AMD EPYC).", "HSE06-D3(BJ) single point in our DFT code, with a search for lower electronic states, 2 runs (101 to 122 atoms): 14 to 18 s each on one H200.", "ωB97M-V single point in our DFT code, with a search for lower electronic states, 2 runs (101 to 122 atoms): 28 to 35 s each on one H200.", "rev-vdW-DF2 single point of a molecule in our DFT code, with a search for lower electronic states (27 atoms): 36 s on 16 vCPUs (AMD EPYC).", "RPBE single point of a molecule in our DFT code, with a search for lower electronic states (27 atoms): 26 s on 16 vCPUs (Intel Xeon).", "HSE06-D3(BJ) single point of a molecule in our DFT code, with a search for lower electronic states (27 atoms): 10 s on one H200.", "ωB97M-V single point of a molecule in our DFT code, with a search for lower electronic states (27 atoms): 22 s on one H200.", "rev-vdW-DF2 single point of a molecule in our DFT code, with a search for lower electronic states (6 atoms): 23 s on 8 vCPUs (Intel Xeon).", "RPBE single point of a molecule in our DFT code, with a search for lower electronic states (6 atoms): 14 s on 8 vCPUs (Intel Xeon).", "HSE06-D3(BJ) single point of a molecule in our DFT code, with a search for lower electronic states (6 atoms): 24 s on 8 vCPUs (Intel Xeon).", "ωB97M-V single point of a molecule in our DFT code, with a search for lower electronic states (6 atoms): 50 s on 8 vCPUs (AMD EPYC).", "rev-vdW-DF2 single points on 4 structures in our DFT code, with a search for lower electronic states (128 atoms): 249 s on 16 vCPUs (AMD EPYC).", "RPBE single points on 4 structures in our DFT code, with a search for lower electronic states (128 atoms): 147 s on 16 vCPUs (AMD EPYC).", "HSE06-D3(BJ) single points on 4 structures in our DFT code, with a search for lower electronic states (128 atoms): 51 s on one H200.", "ωB97M-V single points on 4 structures in our DFT code, with a search for lower electronic states (128 atoms): 113 s on one H200.", "r²SCAN+rVV10 force constants by finite differences in our DFT code, 6 runs (27 to 128 atoms): 156 to 843 s each on 16 vCPUs (AMD EPYC, Intel Xeon).", "r²SCAN+rVV10 force constants by finite differences in our DFT code (6 atoms): 142 s on 8 vCPUs (Intel Xeon)."]}